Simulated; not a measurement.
{"material": "amorphous SiO₂/largely crystalline HfO₂ with an oxide layer of 50% Sn and 50% Te", "family": "dipole layers between amorphous silica and largely crystalline hafnia", "design": {"dopant": "Sn", "codopant": "Te", "share": 50}, "added_cations_1e14_per_cm2": {"Sn": 3.63, "Te": 3.63}, "method": "Learned potentials made this structure. NEP89 quenched the two films, and PET-MAD relaxed them, and then, with every mass set to 25 u, melted the middle of the stack at 5000 K, held it at 3200 K for 4.5 ps, cooled it to 1400 K in 9 ps and then to 100 K, and relaxed it. r²SCAN at 500 eV (PAW, Γ point, dipole correction) then relaxed it for up to 12 steps, towards 0.12 eV/Å. Atoms tagged 0 stayed where the potentials put them, and those tagged 2 moved as one body. The undoped stacks' and crystalline oxides' values were calculated beforehand in the DFT code, with the same PAW files. A threshold shift is the vacuum step of a blank, which is the same stack with a layer of HfO₂, less this stack's.", "check_against_measurements": "This method missed its check: for six elements, differences between mean shifts were 0.32 V off, where 0.25 was allowed and predicting no change gives 0.44. That supports a large change's direction, and not its size. The other quantities are unchecked. No measured shift was compared for Sn. No measured shift was compared for Te.", "limits": "There is no silicon channel, gate metal or fixed charge, and the layer was put at the interface by hand. The potentials have no explicit long-range electrostatics. PET-MAD's energies favour large dipoles more than r²SCAN's do, so it probably exaggerates differences between layers. The slab's free faces can set its gap. The melt's height is fixed by an assumed volume for each oxide, which the added thickness mostly repeats.", "note": "This is one small glass. Its step scatters from glass to glass by 0.6 to 1.2 V, depending on the layer, so only the mean of many is a prediction. A state's shares are as the DFT code divides it among the atoms, and another division would give other shares.", "zero_of_the_shifts": "The blank only adds HfO₂ to HfO₂, which should shift nothing, yet its vacuum step lies 0.26 ± 0.05 V from that of the stack with no layer, for an unknown cause. So the zero of these shifts is unsure by about that much, and those from the blank were mostly more negative than the measured ones.", "threshold_shift_of_all_cells_V": {"mean": -0.39, "standard_error": 0.078, "cells": 126, "mean_from_the_stack_with_no_layer": -0.134}, "r2SCAN": {"vacuum_step_hafnia_less_silica_eV": -1.345, "slab_gap_eV": 3.192, "highest_filled_state_shares": {"Si": 0.0, "O": 0.95, "Hf": 0.04, "Sn": 0.01, "Te": 0.0}, "lowest_empty_state_shares": {"Si": 0.02, "O": 0.53, "Hf": 0.04, "Sn": 0.24, "Te": 0.17}, "threshold_shift_V": -0.26, "largest_force_left_eV_per_angstrom": 0.542, "dopants": {"Sn": {"effective_coordination_number": 4.84, "oxygen_bond_angstrom": 2.015, "share_of_its_oxygens_on_Si": 0.29, "share_of_its_oxygens_on_Hf": 0.48}, "Te": {"effective_coordination_number": 3.3, "oxygen_bond_angstrom": 1.933, "share_of_its_oxygens_on_Si": 0.0, "share_of_its_oxygens_on_Hf": 0.64}}, "Si_O_Si_bridges": 45, "oxygens_on_one_Si": 7, "O_O_bonds": 0}, "structure_from_the_learned_potentials": {"cell_angstrom": [10.5, 10.5, 30.0], "elements": "Si Si O O Si O O Si O Si Si Si O O O O Si Si O O O O Si O O O O O Si O Si O O O O O Si O Si O Si O O O O O O O O O Si O Si Si Si Si O Si O O O O O Si Si O O O O O O Si O Hf O Hf O O O O O O O O O Hf O Hf Hf O O O O O O Hf Hf O Hf Hf O O O O O O Hf Hf O Hf Hf Hf O O Hf O Hf O O Hf O Hf O O Hf Hf O Hf O O O O O O Hf O O O O Hf O Hf O O O Sn O Sn O O Sn Te O Te O O O O O O Te O O Te O O Sn O", "tags": "011000010001101000101101010110100101011010111000000101110001111011010101222121111121211212211212111121122221112122212222222212112221112211221111111111111111111111111111", "positions_angstrom": [[4.136, 7.156, 6.473], [8.058, 10.017, 12.491], [7.648, 2.592, 11.41], [8.192, 3.64, 8.791], [0.783, 10.255, 6.125], [3.46, 0.611, 9.157], [5.888, 6.121, 8.692], [4.307, 6.111, 11.681], [10.328, 5.417, 8.07], [1.398, 2.364, 6.618], [1.23, 7.497, 6.044], [7.862, 7.459, 14.466], [9.248, 9.684, 11.451], [1.045, 3.868, 6.194], [2.92, 2.777, 10.446], [9.166, 0.664, 8.99], [3.33, 0.616, 7.55], [4.938, 7.411, 9.088], [5.221, 6.505, 12.933], [4.761, 0.127, 7.01], [5.356, 1.729, 12.699], [8.043, 6.005, 13.71], [5.347, 4.935, 7.669], [3.145, 0.64, 11.975], [4.253, 4.158, 8.579], [6.412, 7.42, 15.23], [7.31, 9.97, 7.226], [1.209, 6.166, 10.026], [9.836, 8.237, 11.096], [4.71, 5.647, 6.354], [8.593, 3.5, 10.364], [0.608, 2.029, 7.999], [0.932, 1.259, 5.489], [1.122, 0.763, 10.268], [3.703, 7.352, 8.032], [4.688, 4.639, 11.131], [5.804, 9.42, 7.294], [5.475, 2.274, 10.148], [9.168, 5.602, 12.496], [8.168, 1.87, 6.844], [10.483, 1.527, 9.41], [9.794, 10.191, 6.721], [8.611, 0.621, 13.525], [6.86, 0.1, 11.521], [2.78, 6.193, 12.178], [0.265, 6.257, 5.601], [1.03, 7.616, 7.673], [5.348, 8.243, 6.226], [2.071, 10.156, 7.143], [5.714, 8.797, 8.798], [7.937, 3.423, 7.218], [10.025, 2.748, 10.362], [8.584, 0.428, 7.468], [2.68, 1.152, 10.498], [4.332, 3.468, 10.052], [1.326, 6.557, 11.605], [6.418, 3.913, 7.041], [10.377, 4.962, 6.508], [2.784, 7.264, 5.616], [4.466, 7.301, 10.597], [0.898, 8.136, 11.608], [8.642, 4.913, 11.082], [2.178, 3.364, 16.353], [0.256, 6.779, 8.838], [6.318, 1.642, 11.402], [8.967, 7.163, 11.868], [2.973, 2.084, 6.92], [9.75, 7.857, 9.502], [0.846, 8.879, 5.274], [0.341, 5.745, 12.582], [8.918, 4.305, 6.263], [4.151, 0.785, 13.288], [3.515, 0.412, 24.662], [10.135, 7.41, 23.199], [6.001, 2.161, 22.899], [8.482, 5.656, 20.334], [5.999, 5.66, 22.906], [3.279, 7.141, 15.177], [7.326, 7.324, 20.723], [0.304, 5.252, 16.062], [9.854, 0.429, 21.146], [2.315, 0.689, 17.083], [0.75, 9.159, 22.906], [6.829, 2.171, 19.036], [0.748, 5.661, 22.912], [0.618, 7.64, 19.238], [1.709, 2.186, 19.141], [2.222, 2.161, 24.291], [5.858, 0.393, 19.262], [8.764, 3.909, 24.667], [8.725, 2.166, 22.703], [10.181, 2.462, 15.384], [9.331, 4.6, 18.583], [3.478, 2.168, 22.707], [9.885, 9.376, 19.139], [10.135, 3.91, 23.196], [3.176, 2.235, 20.59], [4.564, 9.752, 13.69], [0.474, 3.767, 19.435], [8.334, 2.171, 20.584], [6.0, 9.16, 22.903], [1.879, 9.435, 18.918], [4.885, 0.379, 17.245], [3.476, 9.158, 22.71], [3.513, 3.91, 24.665], [8.722, 5.659, 22.71], [2.221, 5.659, 24.295], [3.149, 9.242, 20.702], [9.251, 7.013, 18.597], [8.428, 9.071, 20.532], [2.221, 9.159, 24.294], [0.543, 0.519, 19.545], [8.764, 0.413, 24.657], [8.762, 7.41, 24.669], [7.47, 9.159, 24.291], [9.893, 7.385, 21.0], [10.138, 0.411, 23.19], [6.323, 3.909, 24.716], [3.472, 5.659, 22.709], [7.472, 2.161, 24.287], [3.512, 7.409, 24.664], [4.888, 0.411, 23.192], [6.325, 0.412, 24.716], [1.072, 3.909, 24.722], [2.946, 5.655, 20.664], [7.47, 5.659, 24.294], [4.589, 7.455, 20.991], [3.735, 2.103, 16.614], [1.075, 0.411, 24.717], [1.072, 7.412, 24.726], [6.322, 7.411, 24.719], [9.824, 3.938, 21.055], [2.022, 3.879, 20.954], [4.641, 0.488, 20.925], [4.884, 3.91, 23.191], [8.724, 9.156, 22.708], [5.169, 3.681, 16.601], [2.064, 0.448, 20.962], [0.75, 2.162, 22.903], [4.885, 7.408, 23.193], [7.363, 0.36, 20.719], [5.748, 7.375, 19.315], [1.957, 7.394, 17.548], [2.05, 7.556, 20.749], [9.709, 2.014, 19.135], [4.815, 7.914, 14.236], [3.69, 1.545, 14.647], [8.706, 2.449, 14.018], [8.946, 7.457, 15.667], [6.766, 5.635, 18.908], [9.128, 5.906, 16.978], [0.93, 3.856, 14.973], [6.878, 2.759, 14.658], [3.326, 6.238, 16.952], [4.28, 2.449, 18.818], [1.276, 5.636, 19.322], [9.487, 4.063, 13.358], [6.857, 9.109, 19.016], [4.151, 5.531, 19.067], [7.322, 3.977, 20.737], [3.303, 9.591, 17.345], [4.578, 3.87, 21.041], [7.665, 8.769, 13.473], [6.263, 4.453, 15.238], [7.736, 4.634, 16.354], [4.336, 9.235, 19.046], [5.734, 3.914, 19.329], [4.806, 7.333, 17.377]]}, "structure_after_r2SCAN": {"cell_angstrom": [10.5, 10.5, 30.0], "elements": "Si Si O O Si O O Si O Si Si Si O O O O Si Si O O O O Si O O O O O Si O Si O O O O O Si O Si O Si O O O O O O O O O Si O Si Si Si Si O Si O O O O O Si Si O O O O O O Si O Hf O Hf O O O O O O O O O Hf O Hf Hf O O O O O O Hf Hf O Hf Hf O O O O O O Hf Hf O Hf Hf Hf O O Hf O Hf O O Hf O Hf O O Hf Hf O Hf O O O O O O Hf O O O O Hf O Hf O O O Sn O Sn O O Sn Te O Te O O O O O O Te O O Te O O Sn O", "tags": "011000010001101000101101010110100101011010111000000101110001111011010101222121111121211212211212111121122221112122212222222212112221112211221111111111111111111111111111", "positions_angstrom": [[4.136, 7.156, 6.473], [7.924, 10.128, 12.256], [7.605, 2.731, 11.392], [8.192, 3.64, 8.791], [0.783, 10.255, 6.125], [3.46, 0.611, 9.157], [5.888, 6.121, 8.692], [4.218, 6.216, 11.747], [10.328, 5.417, 8.07], [1.398, 2.364, 6.618], [1.23, 7.497, 6.044], [7.654, 7.597, 14.027], [9.235, 9.774, 11.377], [1.045, 3.868, 6.194], [2.88, 2.83, 10.431], [9.166, 0.664, 8.99], [3.33, 0.616, 7.55], [4.938, 7.411, 9.088], [4.993, 6.744, 13.038], [4.761, 0.127, 7.01], [5.456, 1.756, 12.681], [7.69, 6.054, 13.399], [5.347, 4.935, 7.669], [3.22, 0.675, 11.902], [4.253, 4.158, 8.579], [6.397, 7.582, 15.087], [7.31, 9.97, 7.226], [1.181, 6.173, 10.03], [9.81, 8.315, 11.06], [4.71, 5.647, 6.354], [8.6, 3.552, 10.341], [0.608, 2.029, 7.999], [0.932, 1.259, 5.489], [1.124, 0.798, 10.273], [3.703, 7.352, 8.032], [4.634, 4.729, 11.188], [5.804, 9.42, 7.294], [5.422, 2.396, 10.117], [9.003, 5.676, 12.381], [8.168, 1.87, 6.844], [10.474, 1.54, 9.411], [9.794, 10.191, 6.721], [8.383, 0.704, 13.373], [6.839, 0.232, 11.192], [2.665, 6.143, 12.16], [0.265, 6.257, 5.601], [1.03, 7.616, 7.673], [5.348, 8.243, 6.226], [2.071, 10.156, 7.143], [5.714, 8.797, 8.798], [7.937, 3.423, 7.218], [10.007, 2.757, 10.373], [8.584, 0.428, 7.468], [2.685, 1.198, 10.466], [4.28, 3.575, 10.085], [1.241, 6.57, 11.607], [6.418, 3.913, 7.041], [10.377, 4.962, 6.508], [2.784, 7.264, 5.616], [4.426, 7.324, 10.589], [0.849, 8.158, 11.599], [8.645, 5.031, 10.92], [2.005, 3.846, 15.946], [0.256, 6.779, 8.838], [6.297, 1.753, 11.306], [8.904, 7.291, 11.877], [2.973, 2.084, 6.92], [9.735, 7.859, 9.488], [0.846, 8.879, 5.274], [0.182, 5.771, 12.537], [8.918, 4.305, 6.263], [4.145, 0.937, 13.244], [3.024, 1.057, 24.179], [9.644, 8.055, 22.715], [5.51, 2.806, 22.415], [7.985, 6.278, 19.895], [5.508, 6.304, 22.422], [2.745, 7.397, 14.707], [6.815, 7.962, 20.207], [-0.051, 5.316, 15.905], [9.384, 1.111, 20.647], [1.97, 1.322, 16.744], [0.259, 9.803, 22.423], [6.417, 2.776, 18.562], [0.256, 6.306, 22.428], [0.12, 8.266, 18.744], [1.269, 2.834, 18.679], [1.731, 2.806, 23.807], [5.394, 1.023, 18.813], [8.272, 4.554, 24.184], [8.233, 2.81, 22.22], [10.071, 2.554, 15.189], [8.852, 5.255, 18.264], [2.986, 2.812, 22.223], [9.396, 10.014, 18.686], [9.644, 4.555, 22.712], [2.699, 2.85, 20.129], [4.464, 9.986, 13.909], [0.038, 4.404, 18.998], [7.904, 2.797, 20.103], [5.509, 9.804, 22.42], [1.395, 10.027, 18.428], [4.508, 0.85, 16.832], [2.984, 9.803, 22.226], [3.022, 4.555, 24.182], [8.23, 6.304, 22.227], [1.73, 6.304, 23.812], [2.664, 9.846, 20.218], [8.822, 7.665, 17.986], [7.926, 9.71, 20.048], [1.73, 9.804, 23.81], [0.082, 1.155, 19.039], [8.273, 1.058, 24.174], [8.271, 8.055, 24.185], [6.979, 9.803, 23.808], [9.375, 7.994, 20.491], [9.647, 1.055, 22.707], [5.831, 4.554, 24.233], [2.981, 6.304, 22.225], [6.981, 2.806, 23.804], [3.021, 8.054, 24.18], [4.397, 1.056, 22.709], [5.834, 1.057, 24.233], [0.581, 4.553, 24.239], [2.48, 6.315, 20.195], [6.979, 6.304, 23.81], [4.113, 8.095, 20.523], [3.513, 2.618, 16.263], [0.584, 1.056, 24.233], [0.581, 8.057, 24.243], [5.831, 8.056, 24.236], [9.364, 4.544, 20.606], [1.563, 4.519, 20.493], [4.144, 1.068, 20.445], [4.393, 4.555, 22.708], [8.233, 9.801, 22.225], [4.885, 4.266, 16.37], [1.579, 1.064, 20.467], [0.259, 2.807, 22.42], [4.394, 8.053, 22.709], [6.889, 0.996, 20.259], [5.267, 7.991, 18.82], [1.426, 7.986, 17.046], [1.541, 8.185, 20.298], [9.268, 2.663, 18.631], [4.604, 8.108, 14.477], [3.552, 1.956, 14.358], [8.463, 2.493, 14.016], [8.945, 7.651, 15.0], [6.283, 6.248, 18.452], [8.824, 6.361, 16.529], [0.634, 4.074, 14.654], [6.736, 2.864, 14.853], [2.715, 6.715, 16.533], [3.904, 2.951, 18.419], [0.843, 6.261, 18.838], [9.185, 4.149, 13.295], [6.38, 9.743, 18.539], [3.69, 6.322, 18.582], [6.846, 4.587, 20.289], [2.825, 10.164, 16.866], [4.098, 4.545, 20.507], [7.322, 8.886, 13.091], [6.099, 4.651, 14.93], [7.443, 5.021, 16.096], [3.837, 9.717, 18.545], [5.323, 4.51, 18.834], [4.321, 7.861, 16.631]]}, "run_times": ["melt and quench of 2 cells with the learned potential PET-MAD, 64 runs (168 atoms): 2,907 to 5,144 s each on 4 vCPUs (AMD EPYC).", "r²SCAN relaxation, 128 runs (168 atoms): 144 to 926 s each on 16 vCPUs (AMD EPYC, Intel Xeon).", "HSE06 single point, 4 runs (168 atoms): 432 to 620 s each on 16 vCPUs (AMD EPYC)."]}